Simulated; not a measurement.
{"series": "Selective deposition: H₂ [hydrogen] on what Mo(NMe₂)₄ [tetrakis(dimethylamido)molybdenum] leaves on each surface", "what_changes": "the surface", "about": "These values are gathered from the members' own records, and the series may have further members that aren't given here. A pair of members is compared in the methods that have both. The methods disagree on it if two put it in opposite orders, each by more than any stated margin, and it's otherwise too close to tell if one is within that margin. Signs are counted likewise. A percentage is null where the mean size is within the margin. Agreement between methods doesn't show that they're right.", "quantities": [{"quantity": "the whole molecule's adsorption energy, in eV", "methods_and_checks": ["Plane-wave PAW DFT on slabs in the DFT code. Learned potentials proposed the structures, r²SCAN+rVV10 converged them, and any other method is a single point on those. Energies have no zero-point terms. The fastest of the searched reactions is taken for each member, by transition-state theory at 250 °C and 10 Pa, so its sort can change along the series. No rate can exceed the gas's collisions with a site. A star marks what is bound to the surface, and an amorphous face is one small patch, whose sites may not be typical. A product can fall back until its by-product leaves, or until a further step uses it up, which is assumed to take a second. An H atom that splits off an arriving molecule on a metal is assumed not to return. This method's transition states missed our check against measurements: r²SCAN+rVV10 put 18 of 19, mostly of small molecules on silicon and metals, lower against the gas than experiments do, and was off by 0.38 eV on average (76% of their mean size, or 3.7 decades in a rate at 250 °C), and rev-vdW-DF2 by 0.30 eV (59%). A second check judged r²SCAN+rVV10's mean errors by pass marks that we fixed beforehand. Its measurements are mostly of small molecules, and its desorptions mostly of weakly bound ones, near 200 K. The 55 free-energy barriers to desorption from metals were 22% off, mostly too high, which passes, but is no better than guessing one value for all (rev-vdW-DF2 was 30% off, mostly too low, and misses). Without Au and Ag r²SCAN+rVV10's error is 32%, which would miss. The 31 on bare oxides and graphite were 18% off, which passes (rev-vdW-DF2 was 29% off, and misses). The 20 prefactors of desorption were 1.5 decades off, mostly too high, which only just passes, but is no better than guessing one value for all. The 16 free-energy barriers to a first reaction on metals were 26% off, mostly too low, which misses (rev-vdW-DF2 was 26% off, mostly too low, and misses). The 14 free-energy barriers to a layer's decomposition on metals were 51% off, mostly too high, which misses, and is no better than guessing one value for all (rev-vdW-DF2 was 50% off, and misses). The worst was four times too high, in a perfect layer that left its fragments no free site, and 3 more layers gave no value. The 10 chances that a precursor reacts at a collision were 4.2 decades off, too high in 8, which misses, and is no better than guessing one value for all (rev-vdW-DF2 was 4.0 decades off, too high in 8, and misses). About half of those references are our estimates from the dose that saturates a face, whereas the calculation is for its best site. The 12 chances that H₂ or CH₄ reacts at a collision with a metal were 1.6 decades off, too high in 12, which passes (rev-vdW-DF2 was 1.0 decades off, too high in 10, and passes). The 43 full layers' densities were 27% off, which misses. On metals the outcome was right for 42 of 43 molecules that react on heating, and 18 of 27 that leave whole, which misses. Another 5 of its slowest cases hadn't ended. No rate was checked for a precursor of Mo, Ru or Hf, on a native oxide, or for any precursor on a layer. These are calculated steps on ideal slabs, and no forecast of whether or where a film grows, even where the methods agree. A rule that we built on such steps called 22 of 50 published cases of selective deposition rightly (44%), where always saying “no selectivity” gets 25."], "members": [{"member": "AlN(0001), with NH₂ on three in four of the top Al atoms and NH₃ on the rest", "note": "D3's coefficients for Mo switch near these structures, by a step of about 0.15 eV for each such atom, so HSE06-D3(BJ)'s values are less sure. The fragment is taken as given. By r²SCAN+rVV10 at 250 °C and 10 Pa it forms at 10^-13.9 s⁻¹ for each site. That first reaction has doubts of its own.", "r²SCAN+rVV10": -0.09, "rev-vdW-DF2": -0.1, "optB88-vdW": -0.13, "HSE06-D3(BJ)": -0.1}, {"member": "Cu₂O(100) with 5.6 bridging OH per nm² (a model of copper's native oxide)", "note": "The fragment is taken as given. By r²SCAN+rVV10 at 250 °C and 10 Pa it forms at 10^3.4 s⁻¹ for each site.", "r²SCAN+rVV10": -0.04, "rev-vdW-DF2": -0.02, "optB88-vdW": -0.04, "HSE06-D3(BJ)": -0.05}, {"member": "Si(100)-(2×1), with one H on each dimer atom", "note": "D3's coefficients for Mo switch near these structures, by a step of about 0.11 eV for each such atom, so HSE06-D3(BJ)'s values are less sure. The fragment is taken as given. By r²SCAN+rVV10 at 250 °C and 10 Pa it forms at 10^-1.6 s⁻¹ for each site. That first reaction has doubts of its own. Our H-terminated Si(100) is taken to keep all its H, but a dimer's loss of H₂ costs only 2.2 eV on average in r²SCAN+rVV10. So a hot face has some bare dimers, whose reactions are left out, and can outweigh those that are given.", "r²SCAN+rVV10": -0.3, "rev-vdW-DF2": -0.26, "optB88-vdW": -0.22, "HSE06-D3(BJ)": -0.13}, {"member": "TiN(111), with a full layer of O in the places of the next N, and H on one O in three", "note": "The fragment is taken as given. By r²SCAN+rVV10 at 250 °C and 10 Pa it forms at 10^4.1 s⁻¹ for each site. That first reaction has doubts of its own. Our oxidised TiN ends in a closed, ordered layer, in which each O is bonded to three Ti, with no terminal OH or open Ti. In r²SCAN+rVV10 at 250 °C, eight inhibitors reacted 3 to 26 decades more slowly on it than on our amorphous TiO₂, so a real, disordered oxide on TiN may be far more reactive.", "r²SCAN+rVV10": -0.12, "rev-vdW-DF2": -0.13, "optB88-vdW": -0.16}, {"member": "a disordered RuO₂ layer on Ru(0001), with 3.8 OH per nm² (a model of ruthenium's native oxide)", "note": "The fragment is taken as given. By r²SCAN+rVV10 at 250 °C and 10 Pa it forms at 10^4.1 s⁻¹ for each site. That first reaction has doubts of its own.", "r²SCAN+rVV10": -0.09, "rev-vdW-DF2": -0.23, "optB88-vdW": -0.23}, {"member": "amorphous Al₂O₃ with 7.2 OH per nm²", "note": "D3's coefficients for Mo switch near these structures, by a step of about 0.13 eV for each such atom, so HSE06-D3(BJ)'s values are less sure. The fragment is taken as given. By r²SCAN+rVV10 at 250 °C and 10 Pa it forms at 10^4.1 s⁻¹ for each site. That first reaction has doubts of its own.", "r²SCAN+rVV10": -0.1, "rev-vdW-DF2": -0.1, "optB88-vdW": -0.12, "HSE06-D3(BJ)": -0.13, "ωB97M-V": -0.11}, {"member": "amorphous HfO₂ with 6.7 OH per nm²", "note": "D3's coefficients for Mo switch near these structures, by a step of about 0.11 eV for each such atom, so HSE06-D3(BJ)'s values are less sure. The fragment is taken as given. By r²SCAN+rVV10 at 250 °C and 10 Pa it forms at 10^4.1 s⁻¹ for each site. That first reaction has doubts of its own.", "r²SCAN+rVV10": -0.12, "rev-vdW-DF2": -0.09, "optB88-vdW": -0.12, "HSE06-D3(BJ)": -0.13, "ωB97M-V": -0.13}, {"member": "amorphous MoO₃ with 4.1 OH per nm² (a model of molybdenum's native oxide)", "note": "The face has rearranged under the bound molecule, in that 1 of its Mo–O bonds parted. The binding includes that, and no barrier to it was searched for. D3's coefficients for Mo switch near these structures, by a step of about 0.17 eV for each such atom, so HSE06-D3(BJ)'s values are less sure. The fragment is taken as given. By r²SCAN+rVV10 at 250 °C and 10 Pa it forms at 10^2.4 s⁻¹ for each site. That first reaction has doubts of its own.", "r²SCAN+rVV10": -0.07, "rev-vdW-DF2": -0.15, "optB88-vdW": -0.16, "HSE06-D3(BJ)": -0.26}, {"member": "amorphous SiO₂ with 4.1 OH per nm²", "note": "The bound molecule has a bond far longer than in the gas (H–H, by 23%), so it's only loosely called whole. D3's coefficients for Mo switch near these structures, by a step of about 0.09 eV for each such atom, so HSE06-D3(BJ)'s values are less sure. The fragment is taken as given. By r²SCAN+rVV10 at 250 °C and 10 Pa it forms at 10^4.1 s⁻¹ for each site.", "r²SCAN+rVV10": -0.18, "rev-vdW-DF2": -0.11, "optB88-vdW": -0.09, "HSE06-D3(BJ)": 0.1, "ωB97M-V": 0.13}, {"member": "amorphous Si₃N₄ with 4.3 NH₂ and 4.3 NH per nm²", "note": "D3's coefficients for Mo switch near these structures, by a step of about 0.11 eV for each such atom, so HSE06-D3(BJ)'s values are less sure. The fragment is taken as given. By r²SCAN+rVV10 at 250 °C and 10 Pa it forms at 10^-1.6 s⁻¹ for each site. That first reaction has doubts of its own.", "r²SCAN+rVV10": -0.15, "rev-vdW-DF2": -0.06, "optB88-vdW": -0.05, "HSE06-D3(BJ)": 0.09, "ωB97M-V": 0.05}, {"member": "amorphous Ta₂O₅ with 4.7 OH per nm²", "note": "The bound molecule has a bond far longer than in the gas (H–H, by 27%), so it's only loosely called whole. D3's coefficients for Mo switch near these structures, by a step of about 0.09 eV for each such atom, so HSE06-D3(BJ)'s values are less sure. The fragment is taken as given. By r²SCAN+rVV10 at 250 °C and 10 Pa it forms at 10^4.1 s⁻¹ for each site.", "r²SCAN+rVV10": -0.23, "rev-vdW-DF2": -0.16, "optB88-vdW": -0.13, "HSE06-D3(BJ)": 0.01}, {"member": "amorphous TiO₂ with 4.1 OH per nm²", "note": "D3's coefficients for Mo switch near these structures, by a step of about 0.11 eV for each such atom, so HSE06-D3(BJ)'s values are less sure. The fragment is taken as given. By r²SCAN+rVV10 at 250 °C and 10 Pa it forms at 10^4.1 s⁻¹ for each site. That first reaction has doubts of its own.", "r²SCAN+rVV10": -0.05, "rev-vdW-DF2": -0.05, "optB88-vdW": -0.07, "HSE06-D3(BJ)": -0.07}, {"member": "amorphous WO₃ with 4.1 OH per nm² (a model of tungsten's native oxide)", "note": "D3's coefficients for W switch near these structures, by a step of about 0.11 eV for each such atom, so HSE06-D3(BJ)'s values are less sure. The fragment is taken as given. By r²SCAN+rVV10 at 250 °C and 10 Pa it forms at 10^4.1 s⁻¹ for each site. That first reaction has doubts of its own.", "r²SCAN+rVV10": -0.09, "rev-vdW-DF2": -0.07, "optB88-vdW": -0.1, "HSE06-D3(BJ)": -0.1}, {"member": "methylated amorphous SiO₂ (a model of SiOCH), with 2.8 Si–CH₃ and 1.4 OH per nm²", "note": "The bound molecule has a bond far longer than in the gas (H–H, by 28%), so it's only loosely called whole. The fragment is taken as given. By r²SCAN+rVV10 at 250 °C and 10 Pa it forms at 10^4.1 s⁻¹ for each site. That first reaction has doubts of its own.", "r²SCAN+rVV10": -0.27, "rev-vdW-DF2": -0.21, "optB88-vdW": -0.21, "HSE06-D3(BJ)": -0.03, "ωB97M-V": 0.02}, {"member": "wurtzite CoO(0001) with 5.7 bridging OH per nm² (a model of cobalt's native oxide)", "note": "D3's coefficients for Mo switch near these structures, by a step of about 0.12 eV for each such atom, so HSE06-D3(BJ)'s values are less sure. The fragment is taken as given. By r²SCAN+rVV10 at 250 °C and 10 Pa it forms at 10^4.1 s⁻¹ for each site. That first reaction has doubts of its own. On the cobalt oxide, rev-vdW-DF2 and optB88-vdW nearly close the slab's gap (to 0.1 and 0.2 eV, against 0.9 in r²SCAN+rVV10 and 2.6 in HSE06-D3(BJ)), so their values there deserve less trust. For two layers' loss by heat they put the products 0.4 to 1.1 eV (18 to 36%) below r²SCAN+rVV10's, where HSE06-D3(BJ) put them 0.3 eV above.", "r²SCAN+rVV10": -0.11, "rev-vdW-DF2": -0.08, "optB88-vdW": -0.12, "HSE06-D3(BJ)": -0.13}]}, {"quantity": "the energy of the fastest reaction's top, from the reactants, in eV", "methods_and_checks": ["Plane-wave PAW DFT on slabs in the DFT code. Learned potentials proposed the structures, r²SCAN+rVV10 converged them, and any other method is a single point on those. Energies have no zero-point terms. The fastest of the searched reactions is taken for each member, by transition-state theory at 250 °C and 10 Pa, so its sort can change along the series. No rate can exceed the gas's collisions with a site. A star marks what is bound to the surface, and an amorphous face is one small patch, whose sites may not be typical. A product can fall back until its by-product leaves, or until a further step uses it up, which is assumed to take a second. An H atom that splits off an arriving molecule on a metal is assumed not to return. This method's transition states missed our check against measurements: r²SCAN+rVV10 put 18 of 19, mostly of small molecules on silicon and metals, lower against the gas than experiments do, and was off by 0.38 eV on average (76% of their mean size, or 3.7 decades in a rate at 250 °C), and rev-vdW-DF2 by 0.30 eV (59%). A second check judged r²SCAN+rVV10's mean errors by pass marks that we fixed beforehand. Its measurements are mostly of small molecules, and its desorptions mostly of weakly bound ones, near 200 K. The 55 free-energy barriers to desorption from metals were 22% off, mostly too high, which passes, but is no better than guessing one value for all (rev-vdW-DF2 was 30% off, mostly too low, and misses). Without Au and Ag r²SCAN+rVV10's error is 32%, which would miss. The 31 on bare oxides and graphite were 18% off, which passes (rev-vdW-DF2 was 29% off, and misses). The 20 prefactors of desorption were 1.5 decades off, mostly too high, which only just passes, but is no better than guessing one value for all. The 16 free-energy barriers to a first reaction on metals were 26% off, mostly too low, which misses (rev-vdW-DF2 was 26% off, mostly too low, and misses). The 14 free-energy barriers to a layer's decomposition on metals were 51% off, mostly too high, which misses, and is no better than guessing one value for all (rev-vdW-DF2 was 50% off, and misses). The worst was four times too high, in a perfect layer that left its fragments no free site, and 3 more layers gave no value. The 10 chances that a precursor reacts at a collision were 4.2 decades off, too high in 8, which misses, and is no better than guessing one value for all (rev-vdW-DF2 was 4.0 decades off, too high in 8, and misses). About half of those references are our estimates from the dose that saturates a face, whereas the calculation is for its best site. The 12 chances that H₂ or CH₄ reacts at a collision with a metal were 1.6 decades off, too high in 12, which passes (rev-vdW-DF2 was 1.0 decades off, too high in 10, and passes). The 43 full layers' densities were 27% off, which misses. On metals the outcome was right for 42 of 43 molecules that react on heating, and 18 of 27 that leave whole, which misses. Another 5 of its slowest cases hadn't ended. No rate was checked for a precursor of Mo, Ru or Hf, on a native oxide, or for any precursor on a layer. These are calculated steps on ideal slabs, and no forecast of whether or where a film grows, even where the methods agree. A rule that we built on such steps called 22 of 50 published cases of selective deposition rightly (44%), where always saying “no selectivity” gets 25."], "members": [{"member": "AlN(0001), with NH₂ on three in four of the top Al atoms and NH₃ on the rest", "note": "Mo(NMe₂)₃* + H₂ → MoH(NMe₂)₂* + HNMe₂. D3's coefficients for Mo switch near these structures, by a step of about 0.15 eV for each such atom, so HSE06-D3(BJ)'s values are less sure. The fragment is taken as given. By r²SCAN+rVV10 at 250 °C and 10 Pa it forms at 10^-13.9 s⁻¹ for each site. That first reaction has doubts of its own.", "r²SCAN+rVV10": 1.13, "rev-vdW-DF2": 1.12, "optB88-vdW": 1.18, "HSE06-D3(BJ)": 1.1}, {"member": "Cu₂O(100) with 5.6 bridging OH per nm² (a model of copper's native oxide)", "note": "Mo(NMe₂)₃* + H₂ → MoH(NMe₂)₂* + HNMe₂. The fragment is taken as given. By r²SCAN+rVV10 at 250 °C and 10 Pa it forms at 10^3.4 s⁻¹ for each site.", "r²SCAN+rVV10": 0.91, "rev-vdW-DF2": 1.03, "optB88-vdW": 1.06, "HSE06-D3(BJ)": 1.12}, {"member": "Si(100)-(2×1), with one H on each dimer atom", "note": "Mo(NMe₂)₃* + H₂ → MoH(NMe₂)₂* + HNMe₂. Another proposed path, which might be lower, came to nothing in DFT. D3's coefficients for Mo switch near these structures, by a step of about 0.11 eV for each such atom, so HSE06-D3(BJ)'s values are less sure. The fragment is taken as given. By r²SCAN+rVV10 at 250 °C and 10 Pa it forms at 10^-1.6 s⁻¹ for each site. That first reaction has doubts of its own. Our H-terminated Si(100) is taken to keep all its H, but a dimer's loss of H₂ costs only 2.2 eV on average in r²SCAN+rVV10. So a hot face has some bare dimers, whose reactions are left out, and can outweigh those that are given.", "r²SCAN+rVV10": 0.84, "rev-vdW-DF2": 0.87, "optB88-vdW": 0.94, "HSE06-D3(BJ)": 0.91}, {"member": "TiN(111), with a full layer of O in the places of the next N, and H on one O in three", "note": "Mo(NMe₂)₃* + H₂ → MoH(NMe₂)₂* + HNMe₂. The fragment is taken as given. By r²SCAN+rVV10 at 250 °C and 10 Pa it forms at 10^4.1 s⁻¹ for each site. That first reaction has doubts of its own. Our oxidised TiN ends in a closed, ordered layer, in which each O is bonded to three Ti, with no terminal OH or open Ti. In r²SCAN+rVV10 at 250 °C, eight inhibitors reacted 3 to 26 decades more slowly on it than on our amorphous TiO₂, so a real, disordered oxide on TiN may be far more reactive.", "r²SCAN+rVV10": 1.6, "rev-vdW-DF2": 1.56, "optB88-vdW": 1.6}, {"member": "a disordered RuO₂ layer on Ru(0001), with 3.8 OH per nm² (a model of ruthenium's native oxide)", "note": "Mo(NMe₂)₃* + H₂ → MoH(NMe₂)₂* + HNMe₂. The fragment is taken as given. By r²SCAN+rVV10 at 250 °C and 10 Pa it forms at 10^4.1 s⁻¹ for each site. That first reaction has doubts of its own.", "r²SCAN+rVV10": 1.7, "rev-vdW-DF2": 1.95, "optB88-vdW": 1.94}, {"member": "amorphous Al₂O₃ with 7.2 OH per nm²", "note": "Mo(NMe₂)₃* + H₂ → MoH(NMe₂)₂* + HNMe₂. A stretch of its way has no located saddle, and a higher one may lie there. In r²SCAN+rVV10 its products lie 0.69 eV above that top, which can matter more to its rate. D3's coefficients for Mo switch near these structures, by a step of about 0.13 eV for each such atom, so HSE06-D3(BJ)'s values are less sure. The fragment is taken as given. By r²SCAN+rVV10 at 250 °C and 10 Pa it forms at 10^4.1 s⁻¹ for each site. That first reaction has doubts of its own.", "r²SCAN+rVV10": 0.56, "rev-vdW-DF2": 0.59, "optB88-vdW": 0.61, "HSE06-D3(BJ)": 0.63, "ωB97M-V": 0.77}, {"member": "amorphous HfO₂ with 6.7 OH per nm²", "note": "Mo(NMe₂)₃* + H₂ → MoH(NMe₂)₂* + HNMe₂. D3's coefficients for Mo switch near these structures, by a step of about 0.11 eV for each such atom, so HSE06-D3(BJ)'s values are less sure. The fragment is taken as given. By r²SCAN+rVV10 at 250 °C and 10 Pa it forms at 10^4.1 s⁻¹ for each site. That first reaction has doubts of its own.", "r²SCAN+rVV10": 0.58, "rev-vdW-DF2": 0.65, "optB88-vdW": 0.68, "HSE06-D3(BJ)": 0.7, "ωB97M-V": 0.69}, {"member": "amorphous MoO₃ with 4.1 OH per nm² (a model of molybdenum's native oxide)", "note": "Mo(NMe₂)₃* + H₂ → MoH(NMe₂)₂* + HNMe₂. The total spin changes on its way, and that crossing wasn't calculated. The face has rearranged under the bound molecule, in that 1 of its Mo–O bonds parted. The binding includes that, and no barrier to it was searched for. D3's coefficients for Mo switch near these structures, by a step of about 0.17 eV for each such atom, so HSE06-D3(BJ)'s values are less sure. The fragment is taken as given. By r²SCAN+rVV10 at 250 °C and 10 Pa it forms at 10^2.4 s⁻¹ for each site. That first reaction has doubts of its own.", "r²SCAN+rVV10": 0.93, "rev-vdW-DF2": 0.84, "optB88-vdW": 0.89, "HSE06-D3(BJ)": 0.72}, {"member": "amorphous SiO₂ with 4.1 OH per nm²", "note": "Mo(NMe₂)₃* + H₂ → MoH(NMe₂)₂* + HNMe₂. The bound molecule has a bond far longer than in the gas (H–H, by 23%), so it's only loosely called whole. D3's coefficients for Mo switch near these structures, by a step of about 0.09 eV for each such atom, so HSE06-D3(BJ)'s values are less sure. The fragment is taken as given. By r²SCAN+rVV10 at 250 °C and 10 Pa it forms at 10^4.1 s⁻¹ for each site.", "r²SCAN+rVV10": 0.84, "rev-vdW-DF2": 0.93, "optB88-vdW": 0.99, "HSE06-D3(BJ)": 0.91, "ωB97M-V": 0.92}, {"member": "amorphous Si₃N₄ with 4.3 NH₂ and 4.3 NH per nm²", "note": "Mo(NMe₂)₃* + H₂ → MoH(NMe₂)₂* + HNMe₂. D3's coefficients for Mo switch near these structures, by a step of about 0.11 eV for each such atom, so HSE06-D3(BJ)'s values are less sure. The fragment is taken as given. By r²SCAN+rVV10 at 250 °C and 10 Pa it forms at 10^-1.6 s⁻¹ for each site. That first reaction has doubts of its own.", "r²SCAN+rVV10": 0.89, "rev-vdW-DF2": 0.98, "optB88-vdW": 1.01, "HSE06-D3(BJ)": 1.0, "ωB97M-V": 0.95}, {"member": "amorphous Ta₂O₅ with 4.7 OH per nm²", "note": "Mo(NMe₂)₃* + H₂ → MoH(NMe₂)₂* + HNMe₂. The bound molecule has a bond far longer than in the gas (H–H, by 27%), so it's only loosely called whole. D3's coefficients for Mo switch near these structures, by a step of about 0.09 eV for each such atom, so HSE06-D3(BJ)'s values are less sure. The fragment is taken as given. By r²SCAN+rVV10 at 250 °C and 10 Pa it forms at 10^4.1 s⁻¹ for each site.", "r²SCAN+rVV10": 0.85, "rev-vdW-DF2": 0.91, "optB88-vdW": 0.96, "HSE06-D3(BJ)": 0.95}, {"member": "amorphous TiO₂ with 4.1 OH per nm²", "note": "Mo(NMe₂)₃* + H₂ → MoH(NMe₂)₂* + HNMe₂. Its rate has the by-product leave before the product takes its settled form. If the two go together, the reaction may last more readily than its rate says, by up to 4.1 decades in r²SCAN+rVV10 at 250 °C. In r²SCAN+rVV10 its products lie 0.94 eV above that top, which can matter more to its rate. D3's coefficients for Mo switch near these structures, by a step of about 0.11 eV for each such atom, so HSE06-D3(BJ)'s values are less sure. The fragment is taken as given. By r²SCAN+rVV10 at 250 °C and 10 Pa it forms at 10^4.1 s⁻¹ for each site. That first reaction has doubts of its own.", "r²SCAN+rVV10": 0.68, "rev-vdW-DF2": 0.74, "optB88-vdW": 0.81, "HSE06-D3(BJ)": 0.62}, {"member": "amorphous WO₃ with 4.1 OH per nm² (a model of tungsten's native oxide)", "note": "Mo(NMe₂)₃* + H₂ → MoH(NMe₂)₂* + HNMe₂. D3's coefficients for W switch near these structures, by a step of about 0.11 eV for each such atom, so HSE06-D3(BJ)'s values are less sure. The fragment is taken as given. By r²SCAN+rVV10 at 250 °C and 10 Pa it forms at 10^4.1 s⁻¹ for each site. That first reaction has doubts of its own.", "r²SCAN+rVV10": 0.85, "rev-vdW-DF2": 0.87, "optB88-vdW": 0.91, "HSE06-D3(BJ)": 0.93}, {"member": "methylated amorphous SiO₂ (a model of SiOCH), with 2.8 Si–CH₃ and 1.4 OH per nm²", "note": "Mo(NMe₂)₃* + H₂ → MoH(NMe₂)₂* + HNMe₂. The bound molecule has a bond far longer than in the gas (H–H, by 28%), so it's only loosely called whole. The fragment is taken as given. By r²SCAN+rVV10 at 250 °C and 10 Pa it forms at 10^4.1 s⁻¹ for each site. That first reaction has doubts of its own.", "r²SCAN+rVV10": 0.9, "rev-vdW-DF2": 0.99, "optB88-vdW": 1.02, "HSE06-D3(BJ)": 1.0, "ωB97M-V": 0.97}, {"member": "wurtzite CoO(0001) with 5.7 bridging OH per nm² (a model of cobalt's native oxide)", "note": "Mo(NMe₂)₃* + H₂ → MoH(NMe₂)₂* + HNMe₂. Its saddle is that of one stage of the reaction, and wasn't joined to the reactants and the product, so a higher one may lie on the way. D3's coefficients for Mo switch near these structures, by a step of about 0.12 eV for each such atom, so HSE06-D3(BJ)'s values are less sure. The fragment is taken as given. By r²SCAN+rVV10 at 250 °C and 10 Pa it forms at 10^4.1 s⁻¹ for each site. That first reaction has doubts of its own. On the cobalt oxide, rev-vdW-DF2 and optB88-vdW nearly close the slab's gap (to 0.1 and 0.2 eV, against 0.9 in r²SCAN+rVV10 and 2.6 in HSE06-D3(BJ)), so their values there deserve less trust. For two layers' loss by heat they put the products 0.4 to 1.1 eV (18 to 36%) below r²SCAN+rVV10's, where HSE06-D3(BJ) put them 0.3 eV above.", "r²SCAN+rVV10": 0.63, "rev-vdW-DF2": 0.5, "optB88-vdW": 0.53, "HSE06-D3(BJ)": 0.61}]}, {"quantity": "the fastest reaction's barrier from the bound molecule, in eV", "methods_and_checks": ["Plane-wave PAW DFT on slabs in the DFT code. Learned potentials proposed the structures, r²SCAN+rVV10 converged them, and any other method is a single point on those. Energies have no zero-point terms. The fastest of the searched reactions is taken for each member, by transition-state theory at 250 °C and 10 Pa, so its sort can change along the series. No rate can exceed the gas's collisions with a site. A star marks what is bound to the surface, and an amorphous face is one small patch, whose sites may not be typical. A product can fall back until its by-product leaves, or until a further step uses it up, which is assumed to take a second. An H atom that splits off an arriving molecule on a metal is assumed not to return. This method's transition states missed our check against measurements: r²SCAN+rVV10 put 18 of 19, mostly of small molecules on silicon and metals, lower against the gas than experiments do, and was off by 0.38 eV on average (76% of their mean size, or 3.7 decades in a rate at 250 °C), and rev-vdW-DF2 by 0.30 eV (59%). A second check judged r²SCAN+rVV10's mean errors by pass marks that we fixed beforehand. Its measurements are mostly of small molecules, and its desorptions mostly of weakly bound ones, near 200 K. The 55 free-energy barriers to desorption from metals were 22% off, mostly too high, which passes, but is no better than guessing one value for all (rev-vdW-DF2 was 30% off, mostly too low, and misses). Without Au and Ag r²SCAN+rVV10's error is 32%, which would miss. The 31 on bare oxides and graphite were 18% off, which passes (rev-vdW-DF2 was 29% off, and misses). The 20 prefactors of desorption were 1.5 decades off, mostly too high, which only just passes, but is no better than guessing one value for all. The 16 free-energy barriers to a first reaction on metals were 26% off, mostly too low, which misses (rev-vdW-DF2 was 26% off, mostly too low, and misses). The 14 free-energy barriers to a layer's decomposition on metals were 51% off, mostly too high, which misses, and is no better than guessing one value for all (rev-vdW-DF2 was 50% off, and misses). The worst was four times too high, in a perfect layer that left its fragments no free site, and 3 more layers gave no value. The 10 chances that a precursor reacts at a collision were 4.2 decades off, too high in 8, which misses, and is no better than guessing one value for all (rev-vdW-DF2 was 4.0 decades off, too high in 8, and misses). About half of those references are our estimates from the dose that saturates a face, whereas the calculation is for its best site. The 12 chances that H₂ or CH₄ reacts at a collision with a metal were 1.6 decades off, too high in 12, which passes (rev-vdW-DF2 was 1.0 decades off, too high in 10, and passes). The 43 full layers' densities were 27% off, which misses. On metals the outcome was right for 42 of 43 molecules that react on heating, and 18 of 27 that leave whole, which misses. Another 5 of its slowest cases hadn't ended. No rate was checked for a precursor of Mo, Ru or Hf, on a native oxide, or for any precursor on a layer. These are calculated steps on ideal slabs, and no forecast of whether or where a film grows, even where the methods agree. A rule that we built on such steps called 22 of 50 published cases of selective deposition rightly (44%), where always saying “no selectivity” gets 25."], "members": [{"member": "AlN(0001), with NH₂ on three in four of the top Al atoms and NH₃ on the rest", "note": "Mo(NMe₂)₃* + H₂ → MoH(NMe₂)₂* + HNMe₂. D3's coefficients for Mo switch near these structures, by a step of about 0.15 eV for each such atom, so HSE06-D3(BJ)'s values are less sure. The fragment is taken as given. By r²SCAN+rVV10 at 250 °C and 10 Pa it forms at 10^-13.9 s⁻¹ for each site. That first reaction has doubts of its own.", "r²SCAN+rVV10": 1.22, "rev-vdW-DF2": 1.22, "optB88-vdW": 1.31, "HSE06-D3(BJ)": 1.2}, {"member": "Cu₂O(100) with 5.6 bridging OH per nm² (a model of copper's native oxide)", "note": "Mo(NMe₂)₃* + H₂ → MoH(NMe₂)₂* + HNMe₂. The fragment is taken as given. By r²SCAN+rVV10 at 250 °C and 10 Pa it forms at 10^3.4 s⁻¹ for each site.", "r²SCAN+rVV10": 0.96, "rev-vdW-DF2": 1.06, "optB88-vdW": 1.1, "HSE06-D3(BJ)": 1.17}, {"member": "Si(100)-(2×1), with one H on each dimer atom", "note": "Mo(NMe₂)₃* + H₂ → MoH(NMe₂)₂* + HNMe₂. Another proposed path, which might be lower, came to nothing in DFT. D3's coefficients for Mo switch near these structures, by a step of about 0.11 eV for each such atom, so HSE06-D3(BJ)'s values are less sure. The fragment is taken as given. By r²SCAN+rVV10 at 250 °C and 10 Pa it forms at 10^-1.6 s⁻¹ for each site. That first reaction has doubts of its own. Our H-terminated Si(100) is taken to keep all its H, but a dimer's loss of H₂ costs only 2.2 eV on average in r²SCAN+rVV10. So a hot face has some bare dimers, whose reactions are left out, and can outweigh those that are given.", "r²SCAN+rVV10": 1.13, "rev-vdW-DF2": 1.13, "optB88-vdW": 1.16, "HSE06-D3(BJ)": 1.04}, {"member": "TiN(111), with a full layer of O in the places of the next N, and H on one O in three", "note": "Mo(NMe₂)₃* + H₂ → MoH(NMe₂)₂* + HNMe₂. The fragment is taken as given. By r²SCAN+rVV10 at 250 °C and 10 Pa it forms at 10^4.1 s⁻¹ for each site. That first reaction has doubts of its own. Our oxidised TiN ends in a closed, ordered layer, in which each O is bonded to three Ti, with no terminal OH or open Ti. In r²SCAN+rVV10 at 250 °C, eight inhibitors reacted 3 to 26 decades more slowly on it than on our amorphous TiO₂, so a real, disordered oxide on TiN may be far more reactive.", "r²SCAN+rVV10": 1.73, "rev-vdW-DF2": 1.68, "optB88-vdW": 1.76}, {"member": "a disordered RuO₂ layer on Ru(0001), with 3.8 OH per nm² (a model of ruthenium's native oxide)", "note": "Mo(NMe₂)₃* + H₂ → MoH(NMe₂)₂* + HNMe₂. The fragment is taken as given. By r²SCAN+rVV10 at 250 °C and 10 Pa it forms at 10^4.1 s⁻¹ for each site. That first reaction has doubts of its own.", "r²SCAN+rVV10": 1.79, "rev-vdW-DF2": 2.18, "optB88-vdW": 2.17}, {"member": "amorphous Al₂O₃ with 7.2 OH per nm²", "note": "Mo(NMe₂)₃* + H₂ → MoH(NMe₂)₂* + HNMe₂. A stretch of its way has no located saddle, and a higher one may lie there. In r²SCAN+rVV10 its products lie 0.69 eV above that top, which can matter more to its rate. D3's coefficients for Mo switch near these structures, by a step of about 0.13 eV for each such atom, so HSE06-D3(BJ)'s values are less sure. The fragment is taken as given. By r²SCAN+rVV10 at 250 °C and 10 Pa it forms at 10^4.1 s⁻¹ for each site. That first reaction has doubts of its own.", "r²SCAN+rVV10": 0.66, "rev-vdW-DF2": 0.69, "optB88-vdW": 0.74, "HSE06-D3(BJ)": 0.75, "ωB97M-V": 0.88}, {"member": "amorphous HfO₂ with 6.7 OH per nm²", "note": "Mo(NMe₂)₃* + H₂ → MoH(NMe₂)₂* + HNMe₂. D3's coefficients for Mo switch near these structures, by a step of about 0.11 eV for each such atom, so HSE06-D3(BJ)'s values are less sure. The fragment is taken as given. By r²SCAN+rVV10 at 250 °C and 10 Pa it forms at 10^4.1 s⁻¹ for each site. That first reaction has doubts of its own.", "r²SCAN+rVV10": 0.7, "rev-vdW-DF2": 0.74, "optB88-vdW": 0.8, "HSE06-D3(BJ)": 0.83, "ωB97M-V": 0.82}, {"member": "amorphous MoO₃ with 4.1 OH per nm² (a model of molybdenum's native oxide)", "note": "Mo(NMe₂)₃* + H₂ → MoH(NMe₂)₂* + HNMe₂. The total spin changes on its way, and that crossing wasn't calculated. The face has rearranged under the bound molecule, in that 1 of its Mo–O bonds parted. The binding includes that, and no barrier to it was searched for. D3's coefficients for Mo switch near these structures, by a step of about 0.17 eV for each such atom, so HSE06-D3(BJ)'s values are less sure. The fragment is taken as given. By r²SCAN+rVV10 at 250 °C and 10 Pa it forms at 10^2.4 s⁻¹ for each site. That first reaction has doubts of its own.", "r²SCAN+rVV10": 1.0, "rev-vdW-DF2": 0.98, "optB88-vdW": 1.05, "HSE06-D3(BJ)": 0.98}, {"member": "amorphous SiO₂ with 4.1 OH per nm²", "note": "Mo(NMe₂)₃* + H₂ → MoH(NMe₂)₂* + HNMe₂. The bound molecule has a bond far longer than in the gas (H–H, by 23%), so it's only loosely called whole. D3's coefficients for Mo switch near these structures, by a step of about 0.09 eV for each such atom, so HSE06-D3(BJ)'s values are less sure. The fragment is taken as given. By r²SCAN+rVV10 at 250 °C and 10 Pa it forms at 10^4.1 s⁻¹ for each site.", "r²SCAN+rVV10": 1.02, "rev-vdW-DF2": 1.05, "optB88-vdW": 1.08, "HSE06-D3(BJ)": 0.81, "ωB97M-V": 0.79}, {"member": "amorphous Si₃N₄ with 4.3 NH₂ and 4.3 NH per nm²", "note": "Mo(NMe₂)₃* + H₂ → MoH(NMe₂)₂* + HNMe₂. D3's coefficients for Mo switch near these structures, by a step of about 0.11 eV for each such atom, so HSE06-D3(BJ)'s values are less sure. The fragment is taken as given. By r²SCAN+rVV10 at 250 °C and 10 Pa it forms at 10^-1.6 s⁻¹ for each site. That first reaction has doubts of its own.", "r²SCAN+rVV10": 1.04, "rev-vdW-DF2": 1.04, "optB88-vdW": 1.06, "HSE06-D3(BJ)": 0.91, "ωB97M-V": 0.9}, {"member": "amorphous Ta₂O₅ with 4.7 OH per nm²", "note": "Mo(NMe₂)₃* + H₂ → MoH(NMe₂)₂* + HNMe₂. The bound molecule has a bond far longer than in the gas (H–H, by 27%), so it's only loosely called whole. D3's coefficients for Mo switch near these structures, by a step of about 0.09 eV for each such atom, so HSE06-D3(BJ)'s values are less sure. The fragment is taken as given. By r²SCAN+rVV10 at 250 °C and 10 Pa it forms at 10^4.1 s⁻¹ for each site.", "r²SCAN+rVV10": 1.08, "rev-vdW-DF2": 1.07, "optB88-vdW": 1.08, "HSE06-D3(BJ)": 0.94}, {"member": "amorphous TiO₂ with 4.1 OH per nm²", "note": "Mo(NMe₂)₃* + H₂ → MoH(NMe₂)₂* + HNMe₂. Its rate has the by-product leave before the product takes its settled form. If the two go together, the reaction may last more readily than its rate says, by up to 4.1 decades in r²SCAN+rVV10 at 250 °C. In r²SCAN+rVV10 its products lie 0.94 eV above that top, which can matter more to its rate. D3's coefficients for Mo switch near these structures, by a step of about 0.11 eV for each such atom, so HSE06-D3(BJ)'s values are less sure. The fragment is taken as given. By r²SCAN+rVV10 at 250 °C and 10 Pa it forms at 10^4.1 s⁻¹ for each site. That first reaction has doubts of its own.", "r²SCAN+rVV10": 0.73, "rev-vdW-DF2": 0.8, "optB88-vdW": 0.88, "HSE06-D3(BJ)": 0.7}, {"member": "amorphous WO₃ with 4.1 OH per nm² (a model of tungsten's native oxide)", "note": "Mo(NMe₂)₃* + H₂ → MoH(NMe₂)₂* + HNMe₂. D3's coefficients for W switch near these structures, by a step of about 0.11 eV for each such atom, so HSE06-D3(BJ)'s values are less sure. The fragment is taken as given. By r²SCAN+rVV10 at 250 °C and 10 Pa it forms at 10^4.1 s⁻¹ for each site. That first reaction has doubts of its own.", "r²SCAN+rVV10": 0.93, "rev-vdW-DF2": 0.94, "optB88-vdW": 1.01, "HSE06-D3(BJ)": 1.03}, {"member": "methylated amorphous SiO₂ (a model of SiOCH), with 2.8 Si–CH₃ and 1.4 OH per nm²", "note": "Mo(NMe₂)₃* + H₂ → MoH(NMe₂)₂* + HNMe₂. The bound molecule has a bond far longer than in the gas (H–H, by 28%), so it's only loosely called whole. The fragment is taken as given. By r²SCAN+rVV10 at 250 °C and 10 Pa it forms at 10^4.1 s⁻¹ for each site. That first reaction has doubts of its own.", "r²SCAN+rVV10": 1.17, "rev-vdW-DF2": 1.2, "optB88-vdW": 1.24, "HSE06-D3(BJ)": 1.03, "ωB97M-V": 0.95}, {"member": "wurtzite CoO(0001) with 5.7 bridging OH per nm² (a model of cobalt's native oxide)", "note": "Mo(NMe₂)₃* + H₂ → MoH(NMe₂)₂* + HNMe₂. Its saddle is that of one stage of the reaction, and wasn't joined to the reactants and the product, so a higher one may lie on the way. D3's coefficients for Mo switch near these structures, by a step of about 0.12 eV for each such atom, so HSE06-D3(BJ)'s values are less sure. The fragment is taken as given. By r²SCAN+rVV10 at 250 °C and 10 Pa it forms at 10^4.1 s⁻¹ for each site. That first reaction has doubts of its own. On the cobalt oxide, rev-vdW-DF2 and optB88-vdW nearly close the slab's gap (to 0.1 and 0.2 eV, against 0.9 in r²SCAN+rVV10 and 2.6 in HSE06-D3(BJ)), so their values there deserve less trust. For two layers' loss by heat they put the products 0.4 to 1.1 eV (18 to 36%) below r²SCAN+rVV10's, where HSE06-D3(BJ) put them 0.3 eV above.", "r²SCAN+rVV10": 0.74, "rev-vdW-DF2": 0.58, "optB88-vdW": 0.64, "HSE06-D3(BJ)": 0.74}]}, {"quantity": "the fastest reaction's effective free-energy barrier G at 250 °C and 10 Pa, in eV, such that its rate for a site is (kT/h) exp(−G/kT)", "methods_and_checks": ["Plane-wave PAW DFT on slabs in the DFT code. Learned potentials proposed the structures, r²SCAN+rVV10 converged them, and any other method is a single point on those. Energies have no zero-point terms. The fastest of the searched reactions is taken for each member, by transition-state theory at 250 °C and 10 Pa, so its sort can change along the series. No rate can exceed the gas's collisions with a site. A star marks what is bound to the surface, and an amorphous face is one small patch, whose sites may not be typical. A product can fall back until its by-product leaves, or until a further step uses it up, which is assumed to take a second. An H atom that splits off an arriving molecule on a metal is assumed not to return. This method's transition states missed our check against measurements: r²SCAN+rVV10 put 18 of 19, mostly of small molecules on silicon and metals, lower against the gas than experiments do, and was off by 0.38 eV on average (76% of their mean size, or 3.7 decades in a rate at 250 °C), and rev-vdW-DF2 by 0.30 eV (59%). A second check judged r²SCAN+rVV10's mean errors by pass marks that we fixed beforehand. Its measurements are mostly of small molecules, and its desorptions mostly of weakly bound ones, near 200 K. The 55 free-energy barriers to desorption from metals were 22% off, mostly too high, which passes, but is no better than guessing one value for all (rev-vdW-DF2 was 30% off, mostly too low, and misses). Without Au and Ag r²SCAN+rVV10's error is 32%, which would miss. The 31 on bare oxides and graphite were 18% off, which passes (rev-vdW-DF2 was 29% off, and misses). The 20 prefactors of desorption were 1.5 decades off, mostly too high, which only just passes, but is no better than guessing one value for all. The 16 free-energy barriers to a first reaction on metals were 26% off, mostly too low, which misses (rev-vdW-DF2 was 26% off, mostly too low, and misses). The 14 free-energy barriers to a layer's decomposition on metals were 51% off, mostly too high, which misses, and is no better than guessing one value for all (rev-vdW-DF2 was 50% off, and misses). The worst was four times too high, in a perfect layer that left its fragments no free site, and 3 more layers gave no value. The 10 chances that a precursor reacts at a collision were 4.2 decades off, too high in 8, which misses, and is no better than guessing one value for all (rev-vdW-DF2 was 4.0 decades off, too high in 8, and misses). About half of those references are our estimates from the dose that saturates a face, whereas the calculation is for its best site. The 12 chances that H₂ or CH₄ reacts at a collision with a metal were 1.6 decades off, too high in 12, which passes (rev-vdW-DF2 was 1.0 decades off, too high in 10, and passes). The 43 full layers' densities were 27% off, which misses. On metals the outcome was right for 42 of 43 molecules that react on heating, and 18 of 27 that leave whole, which misses. Another 5 of its slowest cases hadn't ended. No rate was checked for a precursor of Mo, Ru or Hf, on a native oxide, or for any precursor on a layer. These are calculated steps on ideal slabs, and no forecast of whether or where a film grows, even where the methods agree. A rule that we built on such steps called 22 of 50 published cases of selective deposition rightly (44%), where always saying “no selectivity” gets 25."], "members": [{"member": "AlN(0001), with NH₂ on three in four of the top Al atoms and NH₃ on the rest", "note": "Mo(NMe₂)₃* + H₂ → MoH(NMe₂)₂* + HNMe₂. In r²SCAN+rVV10 that rate is 10^-9.2 s⁻¹. D3's coefficients for Mo switch near these structures, by a step of about 0.15 eV for each such atom, so HSE06-D3(BJ)'s values are less sure. The fragment is taken as given. By r²SCAN+rVV10 at 250 °C and 10 Pa it forms at 10^-13.9 s⁻¹ for each site. That first reaction has doubts of its own.", "r²SCAN+rVV10": 2.31, "rev-vdW-DF2": 2.3, "optB88-vdW": 2.35, "HSE06-D3(BJ)": 2.27}, {"member": "Cu₂O(100) with 5.6 bridging OH per nm² (a model of copper's native oxide)", "note": "Mo(NMe₂)₃* + H₂ → MoH(NMe₂)₂* + HNMe₂. In r²SCAN+rVV10 that rate is 10^-7.1 s⁻¹. The fragment is taken as given. By r²SCAN+rVV10 at 250 °C and 10 Pa it forms at 10^3.4 s⁻¹ for each site.", "r²SCAN+rVV10": 2.09, "rev-vdW-DF2": 2.21, "optB88-vdW": 2.23, "HSE06-D3(BJ)": 2.29}, {"member": "Si(100)-(2×1), with one H on each dimer atom", "note": "Mo(NMe₂)₃* + H₂ → MoH(NMe₂)₂* + HNMe₂. Another proposed path, which might be lower, came to nothing in DFT. In r²SCAN+rVV10 that rate is 10^-5.5 s⁻¹. D3's coefficients for Mo switch near these structures, by a step of about 0.11 eV for each such atom, so HSE06-D3(BJ)'s values are less sure. The fragment is taken as given. By r²SCAN+rVV10 at 250 °C and 10 Pa it forms at 10^-1.6 s⁻¹ for each site. That first reaction has doubts of its own. Our H-terminated Si(100) is taken to keep all its H, but a dimer's loss of H₂ costs only 2.2 eV on average in r²SCAN+rVV10. So a hot face has some bare dimers, whose reactions are left out, and can outweigh those that are given.", "r²SCAN+rVV10": 1.93, "rev-vdW-DF2": 1.96, "optB88-vdW": 2.03, "HSE06-D3(BJ)": 2.0}, {"member": "TiN(111), with a full layer of O in the places of the next N, and H on one O in three", "note": "Mo(NMe₂)₃* + H₂ → MoH(NMe₂)₂* + HNMe₂. In r²SCAN+rVV10 that rate is 10^-13.0 s⁻¹. The fragment is taken as given. By r²SCAN+rVV10 at 250 °C and 10 Pa it forms at 10^4.1 s⁻¹ for each site. That first reaction has doubts of its own. Our oxidised TiN ends in a closed, ordered layer, in which each O is bonded to three Ti, with no terminal OH or open Ti. In r²SCAN+rVV10 at 250 °C, eight inhibitors reacted 3 to 26 decades more slowly on it than on our amorphous TiO₂, so a real, disordered oxide on TiN may be far more reactive.", "r²SCAN+rVV10": 2.7, "rev-vdW-DF2": 2.65, "optB88-vdW": 2.69}, {"member": "a disordered RuO₂ layer on Ru(0001), with 3.8 OH per nm² (a model of ruthenium's native oxide)", "note": "Mo(NMe₂)₃* + H₂ → MoH(NMe₂)₂* + HNMe₂. In r²SCAN+rVV10 that rate is 10^-14.1 s⁻¹. The fragment is taken as given. By r²SCAN+rVV10 at 250 °C and 10 Pa it forms at 10^4.1 s⁻¹ for each site. That first reaction has doubts of its own.", "r²SCAN+rVV10": 2.81, "rev-vdW-DF2": 3.06, "optB88-vdW": 3.05}, {"member": "amorphous Al₂O₃ with 7.2 OH per nm²", "note": "Mo(NMe₂)₃* + H₂ → MoH(NMe₂)₂* + HNMe₂. A stretch of its way has no located saddle, and a higher one may lie there. In r²SCAN+rVV10 its products lie 0.69 eV above that top, which can matter more to its rate. In r²SCAN+rVV10 that rate is 10^-4.5 s⁻¹. D3's coefficients for Mo switch near these structures, by a step of about 0.13 eV for each such atom, so HSE06-D3(BJ)'s values are less sure. The fragment is taken as given. By r²SCAN+rVV10 at 250 °C and 10 Pa it forms at 10^4.1 s⁻¹ for each site. That first reaction has doubts of its own.", "r²SCAN+rVV10": 1.82, "rev-vdW-DF2": 1.84, "optB88-vdW": 1.99, "HSE06-D3(BJ)": 1.8, "ωB97M-V": 1.94}, {"member": "amorphous HfO₂ with 6.7 OH per nm²", "note": "Mo(NMe₂)₃* + H₂ → MoH(NMe₂)₂* + HNMe₂. In r²SCAN+rVV10 that rate is 10^-3.4 s⁻¹. D3's coefficients for Mo switch near these structures, by a step of about 0.11 eV for each such atom, so HSE06-D3(BJ)'s values are less sure. The fragment is taken as given. By r²SCAN+rVV10 at 250 °C and 10 Pa it forms at 10^4.1 s⁻¹ for each site. That first reaction has doubts of its own.", "r²SCAN+rVV10": 1.7, "rev-vdW-DF2": 1.77, "optB88-vdW": 1.8, "HSE06-D3(BJ)": 1.82, "ωB97M-V": 1.81}, {"member": "amorphous MoO₃ with 4.1 OH per nm² (a model of molybdenum's native oxide)", "note": "Mo(NMe₂)₃* + H₂ → MoH(NMe₂)₂* + HNMe₂. The total spin changes on its way, and that crossing wasn't calculated. In r²SCAN+rVV10 that rate is 10^-7.5 s⁻¹. The face has rearranged under the bound molecule, in that 1 of its Mo–O bonds parted. The binding includes that, and no barrier to it was searched for. D3's coefficients for Mo switch near these structures, by a step of about 0.17 eV for each such atom, so HSE06-D3(BJ)'s values are less sure. The fragment is taken as given. By r²SCAN+rVV10 at 250 °C and 10 Pa it forms at 10^2.4 s⁻¹ for each site. That first reaction has doubts of its own.", "r²SCAN+rVV10": 2.13, "rev-vdW-DF2": 2.04, "optB88-vdW": 2.1, "HSE06-D3(BJ)": 1.93}, {"member": "amorphous SiO₂ with 4.1 OH per nm²", "note": "Mo(NMe₂)₃* + H₂ → MoH(NMe₂)₂* + HNMe₂. In r²SCAN+rVV10 that rate is 10^-5.7 s⁻¹. The bound molecule has a bond far longer than in the gas (H–H, by 23%), so it's only loosely called whole. D3's coefficients for Mo switch near these structures, by a step of about 0.09 eV for each such atom, so HSE06-D3(BJ)'s values are less sure. The fragment is taken as given. By r²SCAN+rVV10 at 250 °C and 10 Pa it forms at 10^4.1 s⁻¹ for each site.", "r²SCAN+rVV10": 1.95, "rev-vdW-DF2": 2.05, "optB88-vdW": 2.1, "HSE06-D3(BJ)": 2.02, "ωB97M-V": 2.04}, {"member": "amorphous Si₃N₄ with 4.3 NH₂ and 4.3 NH per nm²", "note": "Mo(NMe₂)₃* + H₂ → MoH(NMe₂)₂* + HNMe₂. In r²SCAN+rVV10 that rate is 10^-6.7 s⁻¹. D3's coefficients for Mo switch near these structures, by a step of about 0.11 eV for each such atom, so HSE06-D3(BJ)'s values are less sure. The fragment is taken as given. By r²SCAN+rVV10 at 250 °C and 10 Pa it forms at 10^-1.6 s⁻¹ for each site. That first reaction has doubts of its own.", "r²SCAN+rVV10": 2.05, "rev-vdW-DF2": 2.14, "optB88-vdW": 2.16, "HSE06-D3(BJ)": 2.15, "ωB97M-V": 2.1}, {"member": "amorphous Ta₂O₅ with 4.7 OH per nm²", "note": "Mo(NMe₂)₃* + H₂ → MoH(NMe₂)₂* + HNMe₂. In r²SCAN+rVV10 that rate is 10^-6.3 s⁻¹. The bound molecule has a bond far longer than in the gas (H–H, by 27%), so it's only loosely called whole. D3's coefficients for Mo switch near these structures, by a step of about 0.09 eV for each such atom, so HSE06-D3(BJ)'s values are less sure. The fragment is taken as given. By r²SCAN+rVV10 at 250 °C and 10 Pa it forms at 10^4.1 s⁻¹ for each site.", "r²SCAN+rVV10": 2.01, "rev-vdW-DF2": 2.06, "optB88-vdW": 2.11, "HSE06-D3(BJ)": 2.11}, {"member": "amorphous TiO₂ with 4.1 OH per nm²", "note": "Mo(NMe₂)₃* + H₂ → MoH(NMe₂)₂* + HNMe₂. Its rate has the by-product leave before the product takes its settled form. If the two go together, the reaction may last more readily than its rate says, by up to 4.1 decades in r²SCAN+rVV10 at 250 °C. In r²SCAN+rVV10 its products lie 0.94 eV above that top, which can matter more to its rate. In r²SCAN+rVV10 that rate is 10^-9.0 s⁻¹. D3's coefficients for Mo switch near these structures, by a step of about 0.11 eV for each such atom, so HSE06-D3(BJ)'s values are less sure. The fragment is taken as given. By r²SCAN+rVV10 at 250 °C and 10 Pa it forms at 10^4.1 s⁻¹ for each site. That first reaction has doubts of its own.", "r²SCAN+rVV10": 2.29, "rev-vdW-DF2": 2.26, "optB88-vdW": 2.41, "HSE06-D3(BJ)": 2.07}, {"member": "amorphous WO₃ with 4.1 OH per nm² (a model of tungsten's native oxide)", "note": "Mo(NMe₂)₃* + H₂ → MoH(NMe₂)₂* + HNMe₂. In r²SCAN+rVV10 that rate is 10^-6.3 s⁻¹. D3's coefficients for W switch near these structures, by a step of about 0.11 eV for each such atom, so HSE06-D3(BJ)'s values are less sure. The fragment is taken as given. By r²SCAN+rVV10 at 250 °C and 10 Pa it forms at 10^4.1 s⁻¹ for each site. That first reaction has doubts of its own.", "r²SCAN+rVV10": 2.01, "rev-vdW-DF2": 2.03, "optB88-vdW": 2.07, "HSE06-D3(BJ)": 2.09}, {"member": "methylated amorphous SiO₂ (a model of SiOCH), with 2.8 Si–CH₃ and 1.4 OH per nm²", "note": "Mo(NMe₂)₃* + H₂ → MoH(NMe₂)₂* + HNMe₂. In r²SCAN+rVV10 that rate is 10^-7.3 s⁻¹. The bound molecule has a bond far longer than in the gas (H–H, by 28%), so it's only loosely called whole. The fragment is taken as given. By r²SCAN+rVV10 at 250 °C and 10 Pa it forms at 10^4.1 s⁻¹ for each site. That first reaction has doubts of its own.", "r²SCAN+rVV10": 2.11, "rev-vdW-DF2": 2.21, "optB88-vdW": 2.24, "HSE06-D3(BJ)": 2.21, "ωB97M-V": 2.19}, {"member": "wurtzite CoO(0001) with 5.7 bridging OH per nm² (a model of cobalt's native oxide)", "note": "Mo(NMe₂)₃* + H₂ → MoH(NMe₂)₂* + HNMe₂. Its saddle is that of one stage of the reaction, and wasn't joined to the reactants and the product, so a higher one may lie on the way. In r²SCAN+rVV10 that rate is 10^-3.5 s⁻¹. D3's coefficients for Mo switch near these structures, by a step of about 0.12 eV for each such atom, so HSE06-D3(BJ)'s values are less sure. The fragment is taken as given. By r²SCAN+rVV10 at 250 °C and 10 Pa it forms at 10^4.1 s⁻¹ for each site. That first reaction has doubts of its own. On the cobalt oxide, rev-vdW-DF2 and optB88-vdW nearly close the slab's gap (to 0.1 and 0.2 eV, against 0.9 in r²SCAN+rVV10 and 2.6 in HSE06-D3(BJ)), so their values there deserve less trust. For two layers' loss by heat they put the products 0.4 to 1.1 eV (18 to 36%) below r²SCAN+rVV10's, where HSE06-D3(BJ) put them 0.3 eV above.", "r²SCAN+rVV10": 1.72, "rev-vdW-DF2": 1.58, "optB88-vdW": 1.61, "HSE06-D3(BJ)": 1.7}]}]}